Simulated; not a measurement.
{"formula": "TaVTe4", "space_group": "P2/m", "property": "band gap", "method": {"name": "HSE06, without phonons or spin–orbit coupling", "program": "dft", "known_error": "In our tests HSE06 left no gap in two magnets that are measured to have one of about 1 eV or more."}, "notes": ["The calculation keeps the crystal's symmetry, so it could miss a gap that needs orbitals or charges to order, or atoms to pair.", "The remaining notes are on the crystal's structure and ground state.", "r²SCAN+rVV10 can give a metal moments that are too large, or that the real one lacks, and can choose the wrong order."], "caution": "The crystal's structure or ground state is in some doubt; see the notes after the results.", "values": {"band_gap_eV": 0.0}, "structure": {"cell": {"a": 6.471, "b": 3.656, "c": 7.322, "beta": 106.79}, "sites": [["Ta", "1a", 0, 0, 0], ["V", "1e", 0.5, 0.5, 0], ["Te", "2m", 0.2544, 0, 0.7519], ["Te", "2n", 0.2553, 0.5, 0.2527]], "relaxed_in": "r²SCAN+rVV10", "starting_structure": "a calculated one from the Alexandria database"}, "ground_state": {"method": "r²SCAN+rVV10", "program": "dft", "energy_above_hull_meV_per_atom": 44, "band_gap_eV": 0.0, "band_gap_with_spin_orbit_eV": 0.0, "magnetic_order": "antiferromagnetic"}, "notes_on_the_results": {"notes": ["The valence and conduction bands overlap, by at least 0.22 eV.", "The remaining notes are on the crystal's structure and ground state.", "The ground state's bands, in r²SCAN+rVV10, touch or overlap only slightly, and that functional can close a real gap."]}, "run_times": {"this_property": ["HSE06 single point with band energies (12 atoms, 48 k-points, bands at 10 k-points, spin-polarised): 2.4 min on 16 vCPUs (AMD EPYC).", "HSE06 single point with band energies (12 atoms, 48 k-points, bands at 10 k-points, spin-polarised): 82 s on 32 vCPUs (AMD EPYC).", "PBEsol+U single point, 2 runs (12 atoms, 8 k-points, spin-polarised): 11 to 12 s each on 4 vCPUs (AMD EPYC).", "PBEsol+U search for the lowest filling of the orbitals (12 atoms, 8 k-points, spin-polarised, light settings): 52 s on 4 vCPUs (AMD EPYC).", "Together these used 87 vCPU-minutes."]}}